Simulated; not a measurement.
{"reaction": "BEt3 + NH3 → BEt2(NH2) + C2H6", "what": "Exchange of Et in triethylborane with NH3, in the gas", "ligands": {"Et": "ethyl", "NH2": "amido"}, "about": "Each species is calculated as one uncharged molecule in vacuum, in its lowest form found, whatever its form in a real solid, liquid or vapour. Molecules are chosen to fill series, and some have never been made.", "series": ["Exchange of Et in MEt3 with NH3, in the gas", "Exchange of X in BX3 with NH3, in the gas", "Exchange of Et in BEt3 with a co-reactant, in the gas"], "method": {"program": "The DFT code, in Gaussian basis sets, with all electrons and scalar relativity (X2C).", "structures": "Shapes, conformers and spins were searched with the learned potential OrbMol-v2. The lowest few of each spin were then relaxed in PBE0-D3(BJ), which also gave the harmonic vibrations. That used x2c-TZVPPall on C and H, and the energies' basis on other atoms.", "energies": "Single points on those structures, each with a search for lower electronic states, in x2c-TZVPPall (quadruple zeta from K on) with added diffuse functions, and with no counterpoise correction. Open shells are unrestricted, and so is a singlet where that lowers it. Each species has the spin that is lowest in ωB97M-V, which is the main method. ωB97M(2) is a double hybrid.", "CCSD(T)": "On restricted Hartree–Fock orbitals, in x2c-TZVPPall, plus MP2's change on going to x2c-QZVPPall with added diffuse functions. Hf to Hg instead have cc-pwCVTZ-PP and cc-pwCVQZ-PP, with core potentials. The valence is correlated, with any shells just under it, and the rest is frozen. It isn't extrapolated to a complete basis.", "thermal_terms": "An ideal gas at 1 bar, of rigid rotors with PBE0-D3(BJ)'s unscaled harmonic vibrations. The entropy of modes under about 100 cm⁻¹ is damped by Grimme's formula. Only one conformer counts, so entropies and free energies of floppy molecules are rough. All the methods share these terms, and the spin–orbit shift.", "charges_and_bond_orders": "Intrinsic charges and spin populations come from the DFT code's own form of intrinsic atomic orbitals, and bond orders are Wiberg–Mayer indices in similar orbitals.", "spin_orbit_coupling": "Only degenerate radicals' first-order lowering is counted, from their PBE0 orbitals, or for a free atom from the DFT code's built-in PBE atom."}, "check_against_measurements": "This reaction counts as unchecked, as the check had too few cases like it. On 30 measured exchange enthalpies (nearly all the mean, per ligand, of replacing all of a centre's halides, methyls or hydrides with HF or water), ωB97M-V is off by a mean of 5 kJ/mol (11%), and passes the marks that were set beforehand.", "check_of_the_search": "Of 139 random reactions that were searched again, with 2.5 times the effort and other random starts, 0 of 263 species and 2 of 32 saddles came out over 4 kJ/mol lower. The largest fall in a barrier was 41 kJ/mol (13%). The reaction enthalpies moved by a mean of 0.1 kJ/mol (0.04%). That leaves out 1 whose repeat hadn't ended.", "products_less_reactants": {"enthalpy_at_298_K_kJ_per_mol": {"ωB97M-V": -125.8, "PBE0-D3(BJ)": -125.5, "r²SCAN-D4": -127.7, "ωB97M(2)": -128.8, "CCSD(T)": -127.9}, "agreement": "The 5 values agree on its sign. They span 3 kJ/mol, or 3% of ωB97M-V's.", "its_parts_kJ_per_mol": {"ωB97M-V electronic energy": -131.9, "spin–orbit shift": 0.0, "PBE0-D3(BJ) zero-point energy": 9.9, "heating to 298 K": -3.9}, "PBE0-D3(BJ)_entropy_at_298_K_J_per_mol_K": -4, "ωB97M-V_Gibbs_energy_at_1_bar_kJ_per_mol": {"298 K": -124, "500 K": -124, "700 K": -124}, "D3(BJ)_dispersion's_part_of_PBE0's_value_kJ_per_mol": 4.8}, "barrier": {"path": "One step, in the reactant's spin, in which one molecule of the co-reactant binds to the centre, and passes a hydrogen to the leaving ligand's donor atom. No other mechanism was searched, and one may be faster. Any complex of the two reactants isn't calculated here. Where a Lewis acid meets a base such as NH3 or H2O, the barrier from their complex can be higher by 100 kJ/mol or more.", "search": "It's the lowest found in 32 tries with the learned potential OrbMol-v2, refined in PBE0-D3(BJ). Only the potential's own saddle, which lies close by, was followed downhill to both sides.", "check_against_measurements": "This kind of step is unchecked, as the check had no such case. A check on 9 measured activation energies (of β-hydride elimination from alkyls of B, Al and Ga, and of the decay of SiH4, Si2H6 and GeH4) missed its marks, as only 5 gave a saddle in PBE0. With ωB97M-V added for such saddles, 9 of the same cases give one, and ωB97M-V is off by a mean of 10 kJ/mol (6.3%), and most on Si2H6, whose saddle lies under its products. Its changes between like molecules are 83% off, and too few are clear for a verdict.", "from_the_separate_reactants_to_the_saddle_without_tunnelling": {"enthalpy_at_298_K_kJ_per_mol": {"ωB97M-V": 91.3, "PBE0-D3(BJ)": 75.8, "r²SCAN-D4": 78.2, "ωB97M(2)": 92.4, "CCSD(T)": 91.7}, "agreement": "The 5 values agree on its sign. They span 17 kJ/mol, or 18% of ωB97M-V's.", "its_parts_kJ_per_mol": {"ωB97M-V electronic energy": 93.5, "spin–orbit shift": 0.0, "PBE0-D3(BJ) zero-point energy": 4.6, "heating to 298 K": -6.8}, "PBE0-D3(BJ)_entropy_at_298_K_J_per_mol_K": -158, "ωB97M-V_Gibbs_energy_at_1_bar_kJ_per_mol": {"298 K": 138, "500 K": 169, "700 K": 199}, "D3(BJ)_dispersion's_part_of_PBE0's_value_kJ_per_mol": -14.0}, "saddle_in_PBE0-D3(BJ)": {"imaginary_wavenumber_cm⁻¹": 1398, "breaking": [{"bond": "N–H", "length_Å": 1.314, "order": 0.35}, {"bond": "B–C", "length_Å": 1.862, "order": 0.55}], "forming": [{"bond": "C–H", "length_Å": 1.374, "order": 0.29}, {"bond": "B–N", "length_Å": 1.592, "order": 0.77}], "moving_hydrogen's_intrinsic_charge_e": 0.36, "centre's_intrinsic_charge_e": 0.24, "atoms_Å": "B 0.000 0.000 0.000; C -1.079 -1.556 1.782; C -1.336 -0.472 0.740; H -1.985 -1.829 2.328; H -0.689 -2.465 1.318; H -0.339 -1.236 2.522; H -2.061 -0.843 0.007; H -1.827 0.384 1.221; C 0.454 1.907 -2.195; C -0.520 1.357 -1.163; H -0.058 2.483 -2.969; H 0.997 1.101 -2.690; H 1.197 2.568 -1.740; H -1.216 0.658 -1.628; H -1.158 2.150 -0.751; C 0.099 -1.802 -1.931; C 0.853 -1.054 -0.840; H -0.260 -1.123 -2.710; H 0.720 -2.554 -2.424; H -0.776 -2.316 -1.527; H 1.744 -0.581 -1.271; H 1.243 -1.778 -0.112; N 0.927 0.861 0.967; H 0.272 1.394 -0.040; H 1.922 0.720 0.911; H 0.612 1.004 1.912"}}, "rates": {"method": "Transition-state theory for this one path, with no tunnelling or recrossing, for a free precursor molecule in 100 Pa of the co-reactant. It's capped where the step or its reverse would outrun the collisions of hard spheres 5 Å across. Where the two bind by over about 90 kJ/mol, most of the precursor can be held as their complex, and reacts more slowly than this. It's the forward rate alone, in the high-pressure limit, so a small molecule at a reactor's pressure can be far slower, and a surface far faster. The rates aren't checked against measurements, and an error of 10 kJ/mol changes one 8-fold at 300 °C. The methods share their entropies, whose error can be tenfold too, and isn't in the spread.", "200 °C": {"log10_of_the_rate_per_s": {"ωB97M-V": -8.2, "PBE0-D3(BJ)": -6.5, "r²SCAN-D4": -6.8, "ωB97M(2)": -8.4, "CCSD(T)": -8.3}, "spread_across_methods_in_powers_of_ten": 1.8, "in_ωB97M-V": {"set_by": "the saddle", "ΔH_kJ_per_mol": 91, "log10_of_the_prefactor_of_exp(−ΔH/RT)_per_s": 1.8}}, "300 °C": {"log10_of_the_rate_per_s": {"ωB97M-V": -6.4, "PBE0-D3(BJ)": -4.9, "r²SCAN-D4": -5.2, "ωB97M(2)": -6.5, "CCSD(T)": -6.4}, "spread_across_methods_in_powers_of_ten": 1.5, "in_ωB97M-V": {"set_by": "the saddle", "ΔH_kJ_per_mol": 91, "log10_of_the_prefactor_of_exp(−ΔH/RT)_per_s": 2.0}}, "400 °C": {"log10_of_the_rate_per_s": {"ωB97M-V": -5.0, "PBE0-D3(BJ)": -3.8, "r²SCAN-D4": -4.0, "ωB97M(2)": -5.1, "CCSD(T)": -5.0}, "spread_across_methods_in_powers_of_ten": 1.3, "in_ωB97M-V": {"set_by": "the saddle", "ΔH_kJ_per_mol": 92, "log10_of_the_prefactor_of_exp(−ΔH/RT)_per_s": 2.1}}}, "species": [{"species": "BEt3", "name": "triethylborane", "formula": "C6H15B", "spin": "singlet", "starts_relaxed": {"by the learned potential": 40, "by DFT, until clearly higher": 3}, "in_PBE0-D3(BJ)": {"bonds_to_the_centre": [{"ligand": "Et", "count": 3, "distances_Å": {"B–C": 1.572}, "bond_order": 1.02, "relaxed_force_constant_N_per_m": 358, "ligand's_intrinsic_charge_e": -0.12}], "angles_degrees": {"C–B–C": [120]}, "centre's_charge_e": {"intrinsic": 0.37, "Bader": 1.99}, "dipole_moment_D": 0.01, "highest_filled_level_eV": -7.89, "orbital_gap_eV": 7.68, "zero_point_energy_kJ_per_mol": 523.2, "entropy_at_298_K_J_per_mol_K": 398, "strongest_harmonic_infrared_bands_[cm⁻¹,km/mol]": [[1139, 62], [1346, 121], [3001, 75], [3042, 108], [3110, 198]], "atoms_Å": "B 0.000 0.000 0.000; C -2.039 0.482 1.646; C -0.763 -0.289 1.343; H -2.473 0.195 2.606; H -1.859 1.559 1.680; H -2.801 0.311 0.881; H -0.036 -0.152 2.157; H -0.956 -1.371 1.375; C 0.202 1.335 -2.297; C -0.553 1.077 -1.002; H -0.277 2.106 -2.904; H 0.266 0.432 -2.910; H 1.227 1.662 -2.106; H -1.597 0.807 -1.218; H -0.661 2.013 -0.434; C 1.824 -1.834 0.641; C 1.320 -0.783 -0.338; H 1.092 -2.632 0.783; H 2.750 -2.300 0.299; H 2.021 -1.403 1.625; H 1.189 -1.225 -1.336; H 2.098 -0.024 -0.512"}}, {"species": "NH3", "name": "ammonia", "formula": "H3N", "smiles": "N", "spin": "singlet"}, {"species": "BEt2(NH2)", "name": "aminodiethylborane", "formula": "C4H12BN", "spin": "singlet", "starts_relaxed": {"by the learned potential": 40, "by DFT, until clearly higher": 2}, "in_PBE0-D3(BJ)": {"bonds_to_the_centre": [{"ligand": "Et", "count": 2, "distances_Å": {"B–C": 1.581}, "bond_order": 0.98, "relaxed_force_constant_N_per_m": 356, "ligand's_intrinsic_charge_e": -0.15}, {"ligand": "NH2", "count": 1, "distances_Å": {"B–N": 1.397}, "bond_order": 1.38, "relaxed_force_constant_N_per_m": 638, "ligand's_intrinsic_charge_e": -0.05}], "angles_degrees": {"C–B–C": [120], "C–B–N": [120]}, "centre's_charge_e": {"intrinsic": 0.34, "Bader": 2.06}, "dipole_moment_D": 0.94, "highest_filled_level_eV": -7.9, "orbital_gap_eV": 7.65, "zero_point_energy_kJ_per_mol": 427.6, "entropy_at_298_K_J_per_mol_K": 358, "strongest_harmonic_infrared_bands_[cm⁻¹,km/mol]": [[560, 126], [1366, 155], [1638, 139], [3033, 74], [3102, 152]], "atoms_Å": "B 0.000 0.000 0.000; C -1.772 1.897 -0.521; C -0.988 0.692 -1.022; H -2.428 2.313 -1.288; H -2.404 1.637 0.333; H -1.105 2.703 -0.201; H -0.409 0.970 -1.912; H -1.682 -0.075 -1.389; C 1.779 -1.869 0.596; C 0.850 -1.257 -0.445; H 1.224 -2.213 1.473; H 2.523 -1.146 0.942; H 2.326 -2.729 0.206; H 1.426 -0.973 -1.335; H 0.153 -2.019 -0.814; N 0.122 0.500 1.299; H 0.734 0.098 1.987; H -0.394 1.295 1.632"}}, {"species": "C2H6", "name": "ethane", "formula": "C2H6", "smiles": "CC", "spin": "singlet"}], "run_times": ["search over shapes, conformers and spins, with the learned potential OrbMol-v2, 4 runs (4 to 22 atoms): 11 to 121 s each on 4 vCPUs (AMD EPYC, Intel Xeon).", "PBE0-D3(BJ) relaxations and vibrations, in the DFT code, 2 runs (18 to 22 atoms): 33 to 53 s each on 8 vCPUs (AMD EPYC).", "single points in four functionals, with PBE0's charges and bond orders, in the DFT code, 3 runs (18 to 26 atoms): 44 to 73 s each on 8 vCPUs (AMD EPYC).", "PBE0-D3(BJ) relaxations and vibrations, in the DFT code, 2 runs (4 to 8 atoms): 7 to 12 s each on 4 vCPUs (AMD EPYC).", "single points in four functionals, with PBE0's charges and bond orders, in the DFT code, 2 runs (4 to 8 atoms): 15 to 19 s each on 4 vCPUs (AMD EPYC).", "CCSD(T) in a triple-zeta basis, and MP2 in a quadruple-zeta one, in the DFT code, 2 runs (18 to 22 atoms): 68 to 252 s each on 16 vCPUs (AMD EPYC).", "CCSD(T) in a triple-zeta basis, and MP2 in a quadruple-zeta one, in the DFT code, 2 runs (4 to 8 atoms): 3 to 8 s each on 4 vCPUs (AMD EPYC).", "search for the saddle point, with the learned potential OrbMol-v2 (26 atoms): 376 s on 4 vCPUs (AMD EPYC).", "PBE0-D3(BJ) saddle search and vibrations, in the DFT code (26 atoms): 77 s on 8 vCPUs (AMD EPYC).", "CCSD(T) in a triple-zeta basis, and MP2 in a quadruple-zeta one, in the DFT code (26 atoms): 289 s on 32 vCPUs (AMD EPYC)."]}